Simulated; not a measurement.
{"title": "The resistivity that dilute Ru adds to NiAl", "method": "Plane-wave PAW DFT in our DFT code, at 570 eV with a Fermi–Dirac smearing of 0.1 eV. In a small cell of 64 sites, r²SCAN relaxed each defect from one or more shaken starts with no symmetry, and the lowest end was searched for lower electronic and magnetic states in each functional but LAK, which is run without spin, and only where r²SCAN finds no moment. A moment that gains under 0.01 eV is dropped. That form, and up to two within 0.2 eV of it, were then relaxed with their symmetry held in a large cell of 216 sites at the crystal's own lattice, which chose between them. The resistivity is that of a lone defect in the infinite metal, to all orders in the large cell's self-consistent potential (on 4×4×4 k-points), and is averaged over its equivalent sites and orientations. One at.% is one defect for each 100 of the crystal's atoms. PBEsol, RPBE and LAK take the same structure, scaled to their own volume of the crystal. It's the cold, dilute limit, with no phonons, clusters or Kondo effect, and with no spin–orbit coupling unless that is named.", "our tests": "In our r²SCAN tests on about ten symmetric defects in six good metals, a denser mesh or a smearing of 0.04 eV changed the resistivity by at most 2%, and a cell of half the size by at most 4% (or 5% for one very weak scatterer). On 28 impurities' places, about twice as many fresh starts of the same kinds found nothing lower by more than about 0.01 eV, but other kinds of start often did. The functionals' spread is no bound on the error. Where H, B, C, N, O, F, P, S, Cl or Ar stands for a host atom, it was also searched from farther off that site. That found a lower form or pair at about one site in five, as their records say. Other guests had that search only in a few roomy hosts. About 600 of the searched sites also had a wider search in VASP, which led to a still lower form or pair at about 4% of them, so some of the rest probably have one too.", "lab check": "This method passed its lab check on elemental metals. The main method differed from the measured residual resistivities of 67 solutes and vacancies, in 12 elemental metals, by 30% on average, where our limit for passing is 35%. The 6 vacancies were off by a factor of 1.6 on average (5 too high), and the 12 solutes in cobalt by a factor of 1.6 on average (11 too low). The worst was a magnetic solute, too low by a factor of 4.9 in r²SCAN, but within a quarter in three other functionals. The main method differed from 6 less certain values, among them Ru's only two, by a factor of 2.3 on average. We found no measurement for Rh, Ir or a compound.", "host": {"formula": "NiAl", "structure": "CsCl type", "space group": "Pm-3m (221)", "a, b and c in r²SCAN, Å": [2.864, 2.864, 2.864]}, "defects": [{"defect": "Ru on the Ni site", "the added resistivity in the dilute limit, in µΩ·cm per at.%, as a mean over directions": {"r²SCAN": 5.93, "PBEsol": 5.81, "RPBE": 5.82, "LAK": 6.08}, "the methods' range, as % of their mean": 5, "that resistivity from the small cell, in r²SCAN": {"relaxed": 6.06, "with the host's atoms left on their sites": 5.46}, "the relaxed defect, in r²SCAN": {"nearest atoms' distances from it, Å (and those of their sites in the perfect crystal)": ["8 Al at 2.51 (2.48)", "6 Ni at 2.87 (2.86)"], "largest move of a host atom, Å": 0.03, "swelling of the crystal at a fixed number of sites, Å³, from the stress": 3.8, "Bader charge, e": -3.14, "host atoms' median Bader charges, e": {"Ni": -1.94, "Al": 1.94}}, "search": {"starts": 1}}, {"defect": "Ru on the Al site", "the added resistivity in the dilute limit, in µΩ·cm per at.%, as a mean over directions": {"r²SCAN": 12.9, "PBEsol": 13.1, "RPBE": 13.2, "LAK": 12.8}, "the methods' range, as % of their mean": 3, "that resistivity from the small cell, in r²SCAN": {"relaxed": 13.0, "with the host's atoms left on their sites": 12.5}, "the relaxed defect, in r²SCAN": {"nearest atoms' distances from it, Å (and those of their sites in the perfect crystal)": ["8 Ni at 2.56 (2.48)", "6 Al at 2.79 (2.86)"], "largest move of a host atom, Å": 0.08, "swelling of the crystal at a fixed number of sites, Å³, from the stress": 1.6, "Bader charge, e": -0.85, "host atoms' median Bader charges, e": {"Ni": -1.93, "Al": 1.94}}, "search": {"starts": 1}, "doubts": ["Some of these results are doubtful; see the notes after them."], "notes_on_the_results": {"doubts": ["In r²SCAN it lies 0.9 eV above two separate defects, Ru on the Ni site and Ni on the Al site, so it's probably only metastable against parting into those."]}}], "where it sits": {"about": "Each place's energy over the lowest one's, in eV, with any host atom that it replaces returned to the crystal. Vibrations are left out, and this doesn't say how much dissolves. The energies depend on the host's chemical potentials, and are given at the two outer bounds, where one of its own point defects costs nothing. A compound that forms a second phase first can stop an eV or more short of either. A functional is left out if those defects lack it, or if in it they would form by themselves. A place that is lowest at both bounds is lowest at any composition, and otherwise these don't settle it.", "at the bound that is rich in Ni": {"on the Ni site": {"r²SCAN": 0.0, "PBEsol": 0.0, "RPBE": 0.0}, "on the Al site": {"r²SCAN": 0.91, "PBEsol": 0.79, "RPBE": 0.84}}, "at the bound that is rich in Al": {"on the Ni site": {"r²SCAN": 0.0, "PBEsol": 0.0, "RPBE": 0.0}, "on the Al site": {"r²SCAN": 2.97, "PBEsol": 2.79, "RPBE": 2.65}}, "halfway between those": {"on the Ni site": {"r²SCAN": 0.0, "PBEsol": 0.0, "RPBE": 0.0}, "on the Al site": {"r²SCAN": 1.94, "PBEsol": 1.79, "RPBE": 1.74}}}, "series": ["The resistivity of Ru in place of an atom in conductors for wiring", "The resistivity of foreign atoms on the Ni site of NiAl", "The resistivity of foreign atoms on the Al site of NiAl"], "structures, in r²SCAN": {"crystal": {"primitive vectors, Å": [[2.864, 0.0, 0.0], [0.0, 2.864, 0.0], [0.0, 0.0, 2.864]], "atoms, Å": ["Ni 0 0 0", "Al 1.432 1.432 1.432"], "supercell, in primitive vectors": [[3, 3, 3], [-3, 3, -3], [-3, -3, 3]]}, "Ru on the Ni site": {"place in the crystal, Å": [0.0, 0.0, 0.0], "nearest atoms, from there": ["Ru 0 0 0", "Al 1.452 -1.452 -1.452", "Al -1.452 1.452 1.452", "Al 1.452 1.452 1.452", "Al 1.452 1.452 -1.452", "Al 1.452 -1.452 1.452", "Al -1.452 -1.452 -1.452", "Al -1.452 -1.452 1.452", "Al -1.452 1.452 -1.452", "Ni 2.866 0 0", "Ni -2.866 0 0", "Ni 0 0 2.866", "Ni 0 0 -2.866", "Ni 0 2.866 0", "Ni 0 -2.866 0", "Ni 0 2.879 -2.879", "Ni 0 -2.879 2.879", "Ni 0 -2.879 -2.879", "Ni 2.879 2.879 0", "Ni 2.879 -2.879 0", "Ni 2.879 0 2.879", "Ni 2.879 0 -2.879", "Ni -2.879 0 2.879", "Ni -2.879 2.879 0", "Ni 0 2.879 2.879", "Ni -2.879 -2.879 0", "Ni -2.879 0 -2.879"]}, "Ru on the Al site": {"place in the crystal, Å": [1.432, 1.432, 1.432], "nearest atoms, from there": ["Ru 0 0 0", "Ni 1.476 -1.476 -1.476", "Ni 1.476 1.476 -1.476", "Ni 1.476 -1.476 1.476", "Ni -1.476 -1.476 -1.476", "Ni -1.476 -1.476 1.476", "Ni -1.476 1.476 -1.476", "Ni -1.476 1.476 1.476", "Ni 1.476 1.476 1.476", "Al 2.79 0 0", "Al -2.79 0 0", "Al 0 0 2.79", "Al 0 0 -2.79", "Al 0 2.79 0", "Al 0 -2.79 0", "Al 0 2.875 -2.875", "Al 0 -2.875 2.875", "Al 0 -2.875 -2.875", "Al 2.875 2.875 0", "Al 2.875 -2.875 0", "Al 2.875 0 2.875", "Al 2.875 0 -2.875", "Al -2.875 0 2.875", "Al -2.875 2.875 0", "Al 0 2.875 2.875", "Al -2.875 -2.875 0", "Al -2.875 0 -2.875"]}}, "run_times": ["r²SCAN relaxation of the perfect crystal in our DFT code (2 atoms): 6 s on 8 vCPUs (AMD EPYC).", "r²SCAN relaxations from several starts, without symmetry, in our DFT code, 2 runs (64 atoms): 373 to 426 s each on 16 vCPUs (AMD EPYC).", "r²SCAN search for lower electronic states in our DFT code, 2 runs (64 atoms): 180 to 324 s each on 16 vCPUs (AMD EPYC).", "PBEsol stresses of the perfect crystal, for its volume, in our DFT code (2 atoms): 8 s on 8 vCPUs (AMD EPYC).", "PBEsol search for lower electronic states in our DFT code, 2 runs (64 atoms): 57 to 90 s each on 16 vCPUs (AMD EPYC).", "RPBE stresses of the perfect crystal, for its volume, in our DFT code (2 atoms): 9 s on 8 vCPUs (AMD EPYC).", "RPBE search for lower electronic states in our DFT code, 2 runs (64 atoms): 48 to 77 s each on 16 vCPUs (AMD EPYC).", "r²SCAN relaxation in our DFT code, 2 runs (216 atoms): 54 to 57 s each on 16 vCPUs (AMD EPYC).", "r²SCAN residual resistivity in our DFT code, 6 runs (64 to 216 atoms): 21 to 310 s each on 16 vCPUs (AMD EPYC).", "PBEsol residual resistivity in our DFT code, 2 runs (216 atoms): 129 to 263 s each on 16 vCPUs (AMD EPYC).", "RPBE residual resistivity in our DFT code, 2 runs (216 atoms): 272 to 286 s each on 16 vCPUs (AMD EPYC).", "LAK stresses of the perfect crystal, for its volume, in our DFT code (2 atoms): 10 s on 8 vCPUs (AMD EPYC).", "LAK residual resistivity in our DFT code, 2 runs (216 atoms): 310 to 359 s each on 16 vCPUs (AMD EPYC).", "r²SCAN single point on the perfect supercell in our DFT code, 2 runs (64 to 216 atoms): 8 to 26 s each on 16 vCPUs (AMD EPYC).", "PBEsol single point on the perfect supercell in our DFT code (216 atoms): 20 s on 16 vCPUs (AMD EPYC).", "RPBE single point on the perfect supercell in our DFT code (216 atoms): 25 s on 16 vCPUs (AMD EPYC).", "r²SCAN stresses of the perfect crystal, for its volume, in our DFT code (2 atoms): 9 s on 8 vCPUs (AMD EPYC)."]}